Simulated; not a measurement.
{"formula": "Rb3Cu3P2", "space_group": "R-3m", "property": "refractive index and optical absorption", "method": {"name": "r²SCAN+rVV10 by independent particles, moved to HSE06's gap, without excitons, local fields, phonons or spin–orbit coupling", "program": "dft", "known_error": "In our tests on 54 crystals with direct gaps over 1.2 eV, it missed the refractive index measured below the gap by 3% on average, while Abbe numbers were about a quarter too high, and absorption near the edge was often only half the measured."}, "notes": ["The onsets share the error of HSE06's gap. In our tests on 80 compounds of Cu or Ag, HSE06 missed the measured gap by 0.35 eV on average, and was usually too narrow.", "Coordinates of k are in the reciprocal axes of the conventional cell.", "The remaining notes are on the crystal's structure and ground state.", "The gap in r²SCAN+rVV10 is typically 20 to 30% too narrow, by our tests."], "values": {"refractive_index_at_long_wavelengths": 2.53, "electronic_permittivity": 6.41, "refractive_index_at_589_nm": 3.0, "refractive_index_at_589_nm_by_polarisation": {"across c": 3.15, "along c": 2.7}, "birefringence_at_long_wavelengths": 0.179, "birefringence_at_589_nm": 0.444, "abbe_number": null, "onset_of_direct_absorption_at_1_per_μm_eV": 2.38, "onset_above_band_gap_eV": 0.26, "onset_of_direct_absorption_at_10_per_μm_eV": 2.55, "direct_absorption_at_589_nm_per_μm": 0, "efficiency_of_an_ideal_solar_cell_0.5_μm_thick_by_direct_absorption_percent": 16.2}, "structure": {"cell": {"a": 5.862, "c": 20.127}, "sites": [["Rb", "3a", 0, 0, 0], ["Rb", "6c", 0, 0, 0.4087], ["Cu", "9d", 0.5, 0, 0.5], ["P", "6c", 0, 0, 0.2388]], "relaxed_in": "r²SCAN+rVV10", "starting_structure": "a calculated one, made by putting other elements into a structure from the Materials Project or the Crystallography Open Database and relaxing it with the learned potential PET-OMat"}, "ground_state": {"method": "r²SCAN+rVV10", "program": "dft", "energy_above_hull_meV_per_atom": 0, "magnetic_order": "none"}, "notes_on_the_results": {"notes": ["Every transition is moved up by 0.55 eV, which makes the least direct gap 2.12 eV, as in HSE06. That is also its band gap.", "The transition across r²SCAN+rVV10's least direct gap, at the zone-boundary point k = (0, 0.5, 1), is weak: its Kane energy 2|p|²/m is 0.27 eV, as a mean over polarisations. The first transition at that point whose mean Kane energy is 1 eV or more lies 0.47 eV higher.", "Some polarisation reaches 1 per μm at 2.38 eV, and at 2.51 eV all of them do, a spread of 0.13 eV. By axis, it is first reached at 2.38 eV across c and 2.51 eV along c.", "Up to 9 eV, the mean ε₂, smoothed by 0.1 eV, has peaks of 7.6 at 3.4 eV, 7.5 at 4.7 eV and 5.0 at 6.6 eV.", "The mean index rises by 1.0966 from 656 to 486 nm, for an Abbe number of 1.8, which doesn't count, since the crystal absorbs at or near those wavelengths.", "Sunlight (AM1.5G) offers 12.2 mA/cm² above the band gap of 2.12 eV, of which a film 500 nm thick on a mirror, with no reflection at its front, absorbs 9.7. With only the radiative loss of a perfect absorber with that gap, a film's efficiency would be 16.2%."]}, "run_times": {"this_property": ["HSE06 single point with band energies (8 atoms, 4×4×4 k-mesh, bands at 1 k-point): 8 s on 16 vCPUs (AMD EPYC).", "r²SCAN+rVV10 single point with independent-particle optics (8 atoms, 108 k-points, 84 bands, k·p interpolation between the k-points): 47 s on 4 vCPUs (Intel Xeon).", "r²SCAN+rVV10 single point with independent-particle optics (8 atoms, 108 k-points, 1 k-point for the optics, 15 empty bands): 27 s on 4 vCPUs (Intel Xeon).", "Together these used 7.1 vCPU-minutes."]}}